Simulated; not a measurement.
{"material": "Yb on ZnSe(001)", "family": "semiconductors under one contact", "design": {"semiconductor": "ZnSe", "face": "(001)", "contact": "Yb"}, "name": "Yb on ZnSe(001)", "semiconductor": "ZnSe", "semiconductor_face": "(001)", "contact": "Yb", "contact_structure": "fcc", "contact_space_group": "Fm-3m", "spin": "none, so any magnetic order is left out", "terminating_element": null, "segregated_element": null, "method": "Periodic cells of alternating semiconductor and contact, each with two interfaces and its own orientation of the contact, which takes the strain. The learned potential PET-MAD chose each cell's endings and arrangement. Our DFT code then relaxed all but the semiconductor's middle in r²SCAN (PAW, 480 eV). A barrier joins r²SCAN's Fermi level to the bulk's HSE06 band edges through the electrostatic potential in that middle, with spin–orbit coupling in the valence edge. It and the interface energy are means of the cell's two interfaces. The interface energy is against the bulk semiconductor and the strained contact, whose strain energy is r²SCAN's, at the chemical potentials given, which are in the middle of any range that is left free, and against the pure element for any added atoms. What any stress in that crystal adds to their difference is taken out. The comparison with measurements doesn't test that strain energy. The interface energy with no reservoir has each cell at the potentials that favour it least, of those that the two crystals allow. A relaxation has settled once its forces are under 0.12 eV/Å and the next step promises under 0.03 eV, or once they are under 0.35 eV/Å and two steps have gained under 0.03 eV.", "check_against_measurements": {"summary": "The calculated electron barriers were compared with 84 published values, for cleanly laid metals and a few silicides on 16 semiconductors, and their difference between two semiconductors under one contact was 0.42 eV off (root mean square), or 0.38 eV without two partly finished cases. Diamond, SiC, GaN and ZnO were then set aside, as their barriers had been 0.6 to 1.2 eV off in separate checks of changing the contact, and on the other eleven it was 0.30 eV off, against 0.58 eV for predicting none, with barriers that were 0.16 eV too low on average, and nearly 0.4 eV on ZnS, ZnTe and CdTe. The difference between two contacts on one III–V crystal was worse than predicting none, and so was that between two nitrides or other such compounds on Si or Ge. On Ge, counting a later comparison, six of the seven contacts that were calculated under 0.35 eV measure 0.49 to 0.60. The ordered alloys, InAs, GaSb, AlSb, AlP, BP, BAs, BeTe, CdSe, the polar faces of CdS, compound contacts on any of these but Si and Ge, hole barriers, interface energies and the effect of changing the face are unchecked.", "properties": {"electron barrier": {"bar": "missed, with an error in a change of 0.42 eV, against a bar of 0.40 and 1.50 for predicting no change, once two partly finished cases are counted", "least_change_taken_as_resolved": "0.45 eV"}}, "failed": {"a barrier's change between two contacts on one III–V crystal": "an error in a change of 0.22 eV, against a bar of 0.40 and 0.17 for predicting no change", "a barrier's change between two nitrides or other such compounds on Si or Ge": "an error in a change of 0.36 eV, against a bar of 0.40 and 0.26 for predicting no change"}}, "notes": ["every interface is clean and at 0 K; the search lets the outer 3 to 4 Å of each crystal mix, which for a reactive metal can take up most or all of the contact, as that may be only 11 Å thick", "the search is short and can miss the lowest arrangement, and the barriers have no image lowering or band bending", "the k-mesh is shifted to leave out the zone's centre, so states at a band's very edge aren't sampled; a negative barrier means that the Fermi level lies in the band, and its size is rough", "VASP supplied the band edges' small steps from the k-mesh to the true extrema, and the spin–orbit shift"], "caution": "Some of these results are doubtful; see the notes after them.", "electron_barrier_eV": -0.13, "hole_barrier_eV": 2.42, "hse06_band_gap_eV": 2.29, "interface_energy_J_per_m2": -3.51, "interface_energy_with_no_reservoir_J_per_m2": -2.81, "values_are": "means over the cells", "cells_without_a_result": 0, "barrier_standard_error_eV": 0.18, "barrier_standard_error_is": "from these cells' scatter", "chemical_potentials_against_the_elements_eV": {"Zn": -0.85, "Se": -0.85, "Yb": 0.0}, "cells": [{"contact_face": "(110)", "contact_strains_percent": [3.4, -2.5], "area_angstrom2": 96.3, "formula": "Se56Yb35Zn48", "electron_barrier_eV": -0.31, "hole_barrier_eV": 2.6, "interface_energy_J_per_m2": -3.46, "rough_electron_barriers_at_the_semiconductors_upper_and_lower_faces_from_the_field_in_its_middle_eV": [-0.42, -0.21], "depth_of_the_deepest_atom_whose_bonding_differs_from_the_bulks_angstrom": 4.4, "k_mesh": [4, 4, 1], "largest_force_eV_per_angstrom": 0.174, "relaxation_settled": false, "thickest_mixed_layer_angstrom": 7.2, "contact_atoms": 35, "contact_atoms_over_3.6_angstrom_from_the_semiconductors": 0, "structure_from_the_learned_potential": {"lattice_angstrom": [[4.007, 8.015, 0.0], [-8.015, 8.015, 0.0], [-0.818, -0.329, 37.784]], "species": ["Se", "Zn", "Zn", "Zn", "Yb", "Se", "Yb", "Yb", "Yb", "Yb", "Yb", "Se", "Se", "Se", "Se", "Se", "Se", "Yb", "Yb", "Yb", "Zn", "Zn", "Zn", "Se", "Se", "Se", "Se", "Se", "Se", "Zn", "Zn", "Zn", "Zn", "Zn", "Zn", "Se", "Se", "Se", "Se", "Se", "Se", "Zn", "Zn", "Zn", "Zn", "Zn", "Zn", "Se", "Se", "Se", "Se", "Se", "Se", "Zn", "Zn", "Zn", "Zn", "Zn", "Zn", "Se", "Se", "Se", "Se", "Se", "Se", "Zn", "Zn", "Zn", "Zn", "Zn", "Zn", "Se", "Se", "Se", "Se", "Se", "Se", "Zn", "Zn", "Zn", "Zn", "Zn", "Zn", "Se", "Se", "Se", "Se", "Se", "Se", "Zn", "Zn", "Zn", "Zn", "Zn", "Zn", "Se", "Se", "Se", "Se", "Se", "Se", "Yb", "Yb", "Yb", "Yb", "Yb", "Yb", "Se", "Zn", "Zn", "Se", "Zn", "Zn", "Yb", "Yb", "Zn", "Yb", "Yb", "Zn", "Yb", "Se", "Se", "Se", "Se", "Yb", "Yb", "Yb", "Yb", "Yb", "Yb", "Yb", "Yb", "Yb", "Yb", "Yb", "Yb", "Yb", "Yb", "Yb"], "cartesian_positions_angstrom": [[2.034, 7.788, -15.944], [-2.114, 11.797, -16.444], [-5.203, 8.574, -15.168], [-4.497, 10.968, -15.863], [-0.396, 6.608, -14.394], [-1.321, 3.738, -14.709], [-3.907, 5.475, -14.539], [-2.252, 10.385, -13.446], [2.085, 9.197, -13.188], [-5.327, 8.107, -12.104], [-6.277, 11.489, -13.259], [-2.456, 6.804, -12.218], [1.829, 6.284, -12.374], [-2.154, 13.362, -12.432], [0.002, 10.14, -11.338], [0.136, 1.856, -11.286], [-4.141, 10.602, -11.141], [-4.114, 13.751, -10.181], [-0.196, 6.241, -10.147], [-4.015, 4.989, -10.444], [-1.925, 1.975, -9.81], [-2.055, 10.038, -9.782], [-6.064, 10.09, -9.577], [-1.927, 4.086, -8.578], [1.91, 4.188, -8.481], [-2.011, 7.974, -8.546], [2.001, 7.889, -8.615], [-2.03, 12.103, -8.472], [-5.972, 7.812, -8.752], [-0.01, 4.032, -6.956], [-4.073, 12.013, -6.995], [0.023, 12.044, -7.044], [4.043, 7.98, -7.162], [-0.01, 8.062, -7.079], [-4.037, 7.964, -7.141], [0.007, 1.955, -5.717], [-0.01, 6.062, -5.65], [0.015, 10.04, -5.68], [-4.004, 6.025, -5.667], [-4.028, 9.969, -5.71], [-4.002, 14.047, -5.672], [-6.011, 6.011, -4.25], [-6.011, 10.018, -4.25], [2.004, 6.011, -4.25], [-2.004, 2.004, -4.25], [-2.004, 6.011, -4.25], [-2.004, 10.018, -4.25], [-6.011, 8.014, -2.834], [-6.011, 12.022, -2.834], [2.004, 8.014, -2.834], [-2.004, 4.007, -2.834], [-2.004, 8.014, -2.834], [-2.004, 12.022, -2.834], [-4.007, 4.007, -1.417], [-4.007, 8.014, -1.417], [-4.007, 12.022, -1.417], [-8.014, 8.014, -1.417], [0.0, 4.007, -1.417], [0.0, 8.014, -1.417], [-4.007, 6.011, 0.0], [-4.007, 10.018, 0.0], [-4.007, 14.025, 0.0], [0.0, 2.004, 0.0], [0.0, 6.011, 0.0], [0.0, 10.018, 0.0], [-2.004, 2.004, 1.417], [-2.004, 6.011, 1.417], [-2.004, 10.018, 1.417], [-6.011, 6.011, 1.417], [-6.011, 10.018, 1.417], [2.004, 6.011, 1.417], [-2.004, 4.007, 2.834], [-2.004, 8.014, 2.834], [-2.004, 12.022, 2.834], [-6.011, 8.014, 2.834], [-6.011, 12.022, 2.834], [2.004, 8.014, 2.834], [-8.014, 8.014, 4.25], [0.0, 4.007, 4.25], [0.0, 8.014, 4.25], [-4.007, 4.007, 4.25], [-4.007, 8.014, 4.25], [-4.007, 12.022, 4.25], [-0.07, 2.005, 5.67], [-0.036, 6.011, 5.724], [0.068, 10.031, 5.716], [-4.006, 5.991, 5.717], [-4.051, 10.024, 5.695], [-3.931, 14.025, 5.723], [-1.986, 9.646, 6.815], [-6.122, 9.963, 7.022], [-5.942, 6.023, 7.173], [2.031, 6.024, 6.968], [-2.046, 5.894, 7.118], [-1.961, 2.047, 7.179], [-2.02, 8.0, 8.582], [-5.977, 12.023, 8.474], [-6.061, 8.062, 8.638], [-1.888, 12.235, 9.035], [1.977, 8.064, 8.74], [-2.01, 3.971, 8.845], [-3.995, 10.115, 9.536], [-0.112, 9.973, 9.904], [-4.069, 14.089, 9.882], [-4.003, 6.334, 10.431], [0.193, 5.823, 9.813], [-0.032, 1.954, 10.453], [-1.384, 6.79, 11.895], [-5.597, 8.841, 12.014], [-5.44, 11.315, 11.998], [-0.049, 10.698, 12.819], [-5.296, 13.624, 12.785], [-3.576, 15.359, 12.666], [-2.745, 8.953, 13.193], [-2.463, 12.388, 12.786], [0.511, 4.438, 12.914], [1.137, 8.045, 13.299], [-2.5, 5.053, 14.095], [-5.231, 7.048, 13.607], [-7.207, 9.856, 14.547], [-1.209, 7.497, 15.466], [-3.235, 11.034, 15.456], [-3.479, 4.867, 16.984], [2.345, 8.817, 15.996], [1.04, 5.402, 15.865], [-0.515, 10.201, 16.289], [-3.346, 14.233, 15.808], [-1.321, 3.044, 17.931], [-4.063, 8.014, 16.337], [2.236, 7.442, 18.734], [-5.244, 5.394, 19.393], [-6.477, 8.842, 18.94], [-1.452, 6.741, 18.434], [-4.157, 11.475, 18.319], [-0.539, 1.469, 21.62], [-3.485, 8.39, 20.955], [0.907, 4.597, 20.493], [-0.14, 10.017, 20.823], [-4.403, 13.82, 22.858]]}, "structure_relaxed_in_r2scan": {"lattice_angstrom": [[4.007, 8.015, 0.0], [-8.015, 8.015, 0.0], [-0.79, -0.259, 36.832]], "species": ["Se", "Zn", "Zn", "Zn", "Yb", "Se", "Yb", "Yb", "Yb", "Yb", "Yb", "Se", "Se", "Se", "Se", "Se", "Se", "Yb", "Yb", "Yb", "Zn", "Zn", "Zn", "Se", "Se", "Se", "Se", "Se", "Se", "Zn", "Zn", "Zn", "Zn", "Zn", "Zn", "Se", "Se", "Se", "Se", "Se", "Se", "Zn", "Zn", "Zn", "Zn", "Zn", "Zn", "Se", "Se", "Se", "Se", "Se", "Se", "Zn", "Zn", "Zn", "Zn", "Zn", "Zn", "Se", "Se", "Se", "Se", "Se", "Se", "Zn", "Zn", "Zn", "Zn", "Zn", "Zn", "Se", "Se", "Se", "Se", "Se", "Se", "Zn", "Zn", "Zn", "Zn", "Zn", "Zn", "Se", "Se", "Se", "Se", "Se", "Se", "Zn", "Zn", "Zn", "Zn", "Zn", "Zn", "Se", "Se", "Se", "Se", "Se", "Se", "Yb", "Yb", "Yb", "Yb", "Yb", "Yb", "Se", "Zn", "Zn", "Se", "Zn", "Zn", "Yb", "Yb", "Zn", "Yb", "Yb", "Zn", "Yb", "Se", "Se", "Se", "Se", "Yb", "Yb", "Yb", "Yb", "Yb", "Yb", "Yb", "Yb", "Yb", "Yb", "Yb", "Yb", "Yb", "Yb", "Yb"], "cartesian_positions_angstrom": [[2.238, 7.637, -15.53], [-1.723, 11.672, -16.209], [-5.238, 7.976, -15.608], [-4.674, 10.818, -15.551], [-0.43, 6.664, -14.339], [-1.228, 3.69, -14.535], [-3.756, 5.343, -14.415], [-2.138, 10.509, -13.392], [1.962, 9.189, -13.048], [-5.183, 8.183, -12.607], [-6.373, 11.594, -13.072], [-2.454, 6.747, -12.143], [1.661, 6.29, -12.194], [-2.13, 13.491, -12.394], [0.01, 10.298, -11.261], [0.145, 1.705, -11.326], [-4.12, 10.535, -11.206], [-4.153, 13.741, -10.272], [-0.3, 6.283, -10.1], [-4.086, 5.097, -10.423], [-1.893, 1.996, -9.822], [-2.049, 10.065, -9.811], [-6.034, 9.996, -9.674], [-1.95, 4.122, -8.586], [1.936, 4.129, -8.536], [-2.006, 8.022, -8.516], [1.989, 7.899, -8.602], [-2.058, 12.132, -8.487], [-5.995, 7.808, -8.654], [0.003, 4.037, -7.02], [-4.091, 12.024, -7.043], [0.004, 12.059, -7.092], [4.036, 7.996, -7.172], [0.008, 8.081, -7.1], [-4.057, 7.99, -7.142], [-0.002, 1.981, -5.703], [-0.005, 6.06, -5.654], [0.013, 10.06, -5.678], [-4.001, 6.026, -5.66], [-4.022, 9.995, -5.689], [-4.013, 14.047, -5.661], [-6.011, 6.011, -4.25], [-6.011, 10.018, -4.25], [2.004, 6.011, -4.25], [-2.004, 2.004, -4.25], [-2.004, 6.011, -4.25], [-2.004, 10.018, -4.25], [-6.011, 8.014, -2.834], [-6.011, 12.022, -2.834], [2.004, 8.014, -2.834], [-2.004, 4.007, -2.834], [-2.004, 8.014, -2.834], [-2.004, 12.022, -2.834], [-4.007, 4.007, -1.417], [-4.007, 8.014, -1.417], [-4.007, 12.022, -1.417], [-8.014, 8.014, -1.417], [0.0, 4.007, -1.417], [0.0, 8.014, -1.417], [-4.007, 6.011, 0.0], [-4.007, 10.018, 0.0], [-4.007, 14.025, 0.0], [0.0, 2.004, 0.0], [0.0, 6.011, 0.0], [0.0, 10.018, 0.0], [-2.004, 2.004, 1.417], [-2.004, 6.011, 1.417], [-2.004, 10.018, 1.417], [-6.011, 6.011, 1.417], [-6.011, 10.018, 1.417], [2.004, 6.011, 1.417], [-2.004, 4.007, 2.834], [-2.004, 8.014, 2.834], [-2.004, 12.022, 2.834], [-6.011, 8.014, 2.834], [-6.011, 12.022, 2.834], [2.004, 8.014, 2.834], [-8.014, 8.014, 4.25], [0.0, 4.007, 4.25], [0.0, 8.014, 4.25], [-4.007, 4.007, 4.25], [-4.007, 8.014, 4.25], [-4.007, 12.022, 4.25], [-0.073, 2.004, 5.693], [-0.031, 6.013, 5.716], [0.06, 10.03, 5.711], [-4.013, 5.996, 5.732], [-4.067, 10.031, 5.689], [-3.952, 14.034, 5.726], [-2.0, 9.756, 6.908], [-6.129, 9.996, 7.109], [-5.96, 6.039, 7.274], [2.018, 6.068, 7.076], [-2.042, 5.923, 7.208], [-1.97, 2.009, 7.272], [-2.038, 8.069, 8.615], [-5.976, 12.052, 8.562], [-6.094, 8.109, 8.722], [-1.924, 12.308, 9.184], [1.919, 8.036, 8.825], [-2.01, 3.936, 8.877], [-3.997, 10.162, 9.57], [-0.165, 10.046, 9.985], [-4.138, 14.082, 10.006], [-4.058, 6.511, 10.427], [0.134, 5.759, 9.882], [0.018, 1.956, 10.632], [-1.464, 6.9, 11.792], [-5.547, 8.846, 11.969], [-5.278, 11.28, 12.021], [-0.046, 10.591, 12.854], [-5.242, 13.582, 12.845], [-3.609, 15.418, 12.612], [-2.769, 8.986, 13.148], [-2.394, 12.348, 12.764], [0.574, 4.394, 12.894], [1.054, 7.902, 13.27], [-2.45, 5.05, 13.885], [-5.164, 6.956, 13.464], [-7.186, 9.824, 14.435], [-1.216, 7.427, 15.327], [-3.17, 10.989, 15.355], [-3.438, 4.738, 16.726], [2.374, 8.641, 15.801], [1.045, 5.314, 15.832], [-0.567, 10.087, 16.225], [-3.443, 14.29, 15.553], [-1.342, 2.921, 17.55], [-4.039, 7.912, 16.14], [2.362, 7.403, 18.47], [-5.309, 5.628, 18.89], [-6.492, 9.007, 18.446], [-1.506, 6.606, 18.169], [-4.166, 11.568, 18.048], [-0.394, 1.393, 21.139], [-3.45, 8.618, 20.239], [0.829, 4.539, 19.951], [-0.006, 9.817, 20.35], [-4.252, 13.604, 21.869]]}}, {"contact_face": "(100)", "contact_strains_percent": [-2.5, -2.5], "area_angstrom2": 64.2, "formula": "Se40Yb25Zn32", "electron_barrier_eV": 0.06, "hole_barrier_eV": 2.24, "interface_energy_J_per_m2": -3.57, "k_mesh": [4, 4, 1], "largest_force_eV_per_angstrom": 0.041, "relaxation_settled": true, "thickest_mixed_layer_angstrom": 5.7, "contact_atoms": 25, "contact_atoms_over_3.6_angstrom_from_the_semiconductors": 5, "structure_from_the_learned_potential": {"lattice_angstrom": [[8.015, 0.0, 0.0], [0.0, 8.015, 0.0], [0.892, -0.704, 40.505]], "species": ["Yb", "Yb", "Yb", "Yb", "Se", "Yb", "Se", "Se", "Zn", "Yb", "Yb", "Yb", "Se", "Se", "Yb", "Zn", "Se", "Zn", "Yb", "Zn", "Se", "Se", "Se", "Se", "Zn", "Zn", "Zn", "Zn", "Se", "Se", "Se", "Se", "Zn", "Zn", "Zn", "Zn", "Se", "Se", "Se", "Se", "Zn", "Zn", "Zn", "Zn", "Se", "Se", "Se", "Se", "Zn", "Zn", "Zn", "Zn", "Se", "Se", "Se", "Se", "Zn", "Zn", "Zn", "Zn", "Se", "Se", "Se", "Se", "Zn", "Zn", "Zn", "Zn", "Se", "Se", "Se", "Se", "Yb", "Zn", "Zn", "Zn", "Se", "Se", "Se", "Yb", "Yb", "Yb", "Yb", "Se", "Se", "Se", "Zn", "Yb", "Yb", "Yb", "Yb", "Yb", "Yb", "Yb", "Yb", "Yb", "Yb"], "cartesian_positions_angstrom": [[3.521, 3.67, -17.342], [7.683, 2.54, -17.235], [6.193, 6.12, -17.308], [1.75, 7.208, -17.095], [2.208, 1.733, -15.568], [5.028, 0.79, -15.105], [3.72, 5.884, -15.262], [7.516, 7.175, -14.826], [7.87, 1.837, -14.075], [2.369, 3.768, -13.297], [6.158, 4.446, -13.587], [2.114, 7.606, -12.955], [4.426, 1.647, -12.398], [0.391, 5.39, -11.714], [6.348, 7.51, -11.364], [0.2, 2.114, -11.645], [4.068, 5.624, -11.583], [2.186, 5.763, -9.899], [3.878, 2.152, -9.59], [7.11, 2.25, -9.543], [2.042, 7.941, -8.731], [5.967, 4.186, -8.577], [5.981, 0.133, -8.553], [1.963, 3.921, -8.39], [0.066, 0.01, -7.162], [3.943, 7.931, -7.098], [7.885, 4.024, -7.037], [4.038, 4.045, -6.998], [4.01, 6.021, -5.631], [3.999, 1.961, -5.694], [-0.003, 6.056, -5.691], [0.004, 1.983, -5.689], [6.011, 2.004, -4.25], [6.011, 6.011, -4.25], [2.004, 2.004, -4.25], [2.004, 6.011, -4.25], [6.011, 4.007, -2.834], [6.011, 8.014, -2.834], [2.004, 4.007, -2.834], [2.004, 8.014, -2.834], [0.0, 8.014, -1.417], [0.0, 4.007, -1.417], [4.007, 8.014, -1.417], [4.007, 4.007, -1.417], [0.0, 2.004, 0.0], [0.0, 6.011, 0.0], [4.007, 2.004, 0.0], [4.007, 6.011, 0.0], [2.004, 6.011, 1.417], [2.004, 2.004, 1.417], [6.011, 6.011, 1.417], [6.011, 2.004, 1.417], [2.004, 8.014, 2.834], [2.004, 4.007, 2.834], [6.011, 8.014, 2.834], [6.011, 4.007, 2.834], [4.007, 4.007, 4.25], [4.007, 8.014, 4.25], [0.0, 4.007, 4.25], [0.0, 0.0, 4.25], [4.029, 6.004, 5.725], [3.995, 2.014, 5.687], [0.013, 5.989, 5.621], [-0.014, 2.028, 5.697], [1.945, 6.099, 7.026], [6.126, 6.023, 7.077], [5.983, 2.056, 7.107], [1.999, 1.974, 7.08], [6.057, 0.028, 8.483], [1.984, 8.012, 8.525], [5.896, 4.044, 8.625], [2.033, 4.01, 8.605], [4.072, 6.277, 9.58], [7.963, 4.008, 9.855], [8.01, -0.004, 9.907], [3.038, 3.593, 10.924], [7.838, 5.95, 11.475], [7.991, 1.999, 11.471], [3.815, 0.022, 11.854], [5.819, 3.915, 12.573], [6.393, -0.04, 13.153], [2.326, 5.882, 13.184], [2.278, 1.81, 13.452], [0.715, 7.732, 15.016], [4.922, 5.952, 15.036], [1.636, 3.967, 15.335], [6.31, 2.408, 15.24], [8.839, 1.804, 17.168], [7.294, 5.105, 16.674], [4.103, 3.457, 16.945], [5.601, 8.167, 17.074], [2.503, 6.558, 17.04], [1.686, 4.216, 20.278], [6.488, 2.665, 19.961], [3.256, 0.974, 20.106], [8.074, 7.403, 20.101], [4.86, 5.789, 20.092]]}, "structure_relaxed_in_r2scan": {"lattice_angstrom": [[8.015, 0.0, 0.0], [0.0, 8.015, 0.0], [1.104, -0.883, 39.017]], "species": ["Yb", "Yb", "Yb", "Yb", "Se", "Yb", "Se", "Se", "Zn", "Yb", "Yb", "Yb", "Se", "Se", "Yb", "Zn", "Se", "Zn", "Yb", "Zn", "Se", "Se", "Se", "Se", "Zn", "Zn", "Zn", "Zn", "Se", "Se", "Se", "Se", "Zn", "Zn", "Zn", "Zn", "Se", "Se", "Se", "Se", "Zn", "Zn", "Zn", "Zn", "Se", "Se", "Se", "Se", "Zn", "Zn", "Zn", "Zn", "Se", "Se", "Se", "Se", "Zn", "Zn", "Zn", "Zn", "Se", "Se", "Se", "Se", "Zn", "Zn", "Zn", "Zn", "Se", "Se", "Se", "Se", "Yb", "Zn", "Zn", "Zn", "Se", "Se", "Se", "Yb", "Yb", "Yb", "Yb", "Se", "Se", "Se", "Zn", "Yb", "Yb", "Yb", "Yb", "Yb", "Yb", "Yb", "Yb", "Yb", "Yb"], "cartesian_positions_angstrom": [[3.098, 4.12, -16.915], [7.818, 2.611, -16.87], [6.203, 5.778, -16.322], [1.439, 7.487, -16.621], [2.212, 2.018, -15.214], [4.963, 1.154, -15.312], [3.533, 6.276, -15.072], [7.404, 7.829, -14.552], [7.736, 2.392, -13.77], [2.486, 3.973, -13.012], [6.375, 3.995, -11.632], [2.297, 7.902, -12.923], [4.541, 1.846, -12.393], [0.565, 5.835, -11.697], [6.46, 7.82, -11.682], [0.729, 2.017, -11.39], [4.19, 5.921, -11.528], [2.278, 5.896, -9.89], [3.685, 1.923, -9.649], [7.079, 1.926, -9.571], [2.029, 7.926, -8.544], [5.94, 3.962, -8.633], [5.952, -0.097, -8.649], [2.02, 3.919, -8.503], [-0.051, -0.046, -7.163], [4.004, 7.912, -7.078], [7.95, 3.967, -7.146], [4.004, 4.001, -7.062], [4.019, 5.968, -5.636], [4.013, 1.954, -5.679], [-0.015, 5.978, -5.708], [-0.005, 1.963, -5.7], [6.011, 2.004, -4.25], [6.011, 6.011, -4.25], [2.004, 2.004, -4.25], [2.004, 6.011, -4.25], [6.011, 4.007, -2.834], [6.011, 8.014, -2.834], [2.004, 4.007, -2.834], [2.004, 8.014, -2.834], [0.0, 8.014, -1.417], [0.0, 4.007, -1.417], [4.007, 8.014, -1.417], [4.007, 4.007, -1.417], [0.0, 2.004, 0.0], [0.0, 6.011, 0.0], [4.007, 2.004, 0.0], [4.007, 6.011, 0.0], [2.004, 6.011, 1.417], [2.004, 2.004, 1.417], [6.011, 6.011, 1.417], [6.011, 2.004, 1.417], [2.004, 8.014, 2.834], [2.004, 4.007, 2.834], [6.011, 8.014, 2.834], [6.011, 4.007, 2.834], [4.007, 4.007, 4.25], [4.007, 8.014, 4.25], [0.0, 4.007, 4.25], [0.0, 0.0, 4.25], [3.998, 6.009, 5.705], [3.984, 2.014, 5.687], [-0.001, 5.994, 5.623], [-0.016, 2.029, 5.701], [1.919, 6.043, 7.076], [6.091, 6.016, 7.072], [5.972, 2.088, 7.13], [1.995, 2.016, 7.14], [6.028, 0.025, 8.461], [1.954, 8.004, 8.524], [5.865, 4.077, 8.622], [2.044, 4.042, 8.641], [4.054, 6.384, 9.56], [7.948, 4.023, 9.878], [7.968, -0.042, 9.934], [3.326, 3.747, 10.986], [7.891, 5.95, 11.494], [7.891, 1.989, 11.443], [3.881, -0.037, 11.834], [5.99, 3.944, 12.714], [6.397, -0.033, 13.156], [2.425, 5.886, 13.11], [2.209, 1.747, 13.183], [0.857, 7.705, 14.731], [5.009, 5.877, 14.818], [1.694, 3.893, 15.014], [6.272, 2.316, 15.244], [8.82, 1.711, 16.791], [7.35, 4.982, 16.449], [4.088, 3.435, 16.679], [5.628, 8.048, 16.853], [2.548, 6.507, 16.752], [1.705, 4.208, 19.57], [6.539, 2.581, 19.445], [3.254, 0.919, 19.447], [8.063, 7.276, 19.608], [4.948, 5.755, 19.589]]}}], "notes_on_the_results": {"notes": ["in cells 1 and 2 the two interfaces together are rich in the semiconductor's anions, as the search could choose among a face's endings and add atoms; a real contact with fewer to draw on could have another barrier", "in cell 1 none of the contact's atoms is clear of the semiconductor's, so the Fermi level is the reacted layer's, which needn't be a metal", "the relaxation of cell 1 stopped before it had settled, so those values aren't a fully relaxed interface's", "Yb's 4f shell is in the valence; the metal's lattice, and so the strain energy that the interface energy rests on, depends on how that shell is treated", "a thin film of so reactive a metal may not keep the strain whose energy is taken out of the interface energy, and that strain energy is worth under 0.01 J/m², or under 1% of the interface energy", "at electron barriers under 0.22 eV the Fermi level is inside r²SCAN's own conduction band, whose electrons may hold the barrier up", "in all of its cells the two crystals have mixed, so the interface isn't abrupt: the barrier there is that of the mixed layer found, and not of the contact's own crystal and face, and the interface energy includes the heat of that reaction, as far as this thin cell and short search let it go", "the search could add or remove atoms at the chemical potentials given, as if from a reservoir, and the interface energy includes what that gained; had the two crystals been their only source, with pure elements left over, the same cells would give −2.81 J/m², or less if those elements reacted in turn", "in cell 1 the thin contact has sheared, changed its structure or lost its order, as most atoms in its middle have left its crystal's sites, and the interface energy includes what that gained", "the learned potential has this contact's own cell up to 9% from r²SCAN's, so its choice of cells is less sure", "the calculated gap is 0.2 to 0.4 eV narrower than the measured one"]}, "run_times": ["structure search with the learned potential PET-MAD, 2 runs (97 to 139 atoms): 424 to 554 s each on 16 vCPUs (AMD EPYC, Intel Xeon).", "r²SCAN relaxation in our DFT code, 2 runs (97 to 139 atoms): 1,909 to 4,227 s each on 16 vCPUs (AMD EPYC).", "r²SCAN single point in our DFT code (139 atoms): 2,072 s on 60 vCPUs (Intel Xeon).", "r²SCAN single point in our DFT code (97 atoms): 1,189 s on 16 vCPUs (AMD EPYC).", "r²SCAN relaxation of the bulk contact, strained and unstrained, in our DFT code, 2 runs (1 atoms): 69 to 103 s each on 4 vCPUs (Intel Xeon)."]}